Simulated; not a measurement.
{"material": "amorphous SiO₂/largely crystalline HfO₂ with an oxide layer of 75% Ti and 25% W", "family": "dipole layers between amorphous silica and largely crystalline hafnia", "design": {"dopant": "W", "codopant": "Ti", "share": 75}, "added_cations_1e14_per_cm2": {"Ti": 5.44, "W": 1.81}, "method": "Learned potentials made this structure. NEP89 quenched the two films, and PET-MAD relaxed them, and then, with every mass set to 25 u, melted the middle of the stack at 5000 K, held it at 3200 K for 4.5 ps, cooled it to 1400 K in 9 ps and then to 100 K, and relaxed it. r²SCAN at 500 eV (PAW, Γ point, dipole correction) then relaxed it for up to 12 steps, towards 0.12 eV/Å. Atoms tagged 0 stayed where the potentials put them, and those tagged 2 moved as one body. The undoped stacks' and crystalline oxides' values were calculated beforehand in the DFT code, with the same PAW files. A threshold shift is the vacuum step of a blank, which is the same stack with a layer of HfO₂, less this stack's.", "check_against_measurements": "This method missed its check: for six elements, differences between mean shifts were 0.32 V off, where 0.25 was allowed and predicting no change gives 0.44. That supports a large change's direction, and not its size. The other quantities are unchecked. Measured with Ti alone, in other stacks: about +0.25 V for 1 nm of its oxide (Maeng et al., Applied Physics Letters 96, 082905, 2010). No measured shift was compared for W.", "limits": "There is no silicon channel, gate metal or fixed charge, and the layer was put at the interface by hand. The potentials have no explicit long-range electrostatics. PET-MAD's energies favour large dipoles more than r²SCAN's do, so it probably exaggerates differences between layers. The slab's free faces can set its gap. The melt's height is fixed by an assumed volume for each oxide, which the added thickness mostly repeats.", "note": "This is one small glass. Its step scatters from glass to glass by 0.6 to 1.2 V, depending on the layer, so only the mean of many is a prediction. A state's shares are as the DFT code divides it among the atoms, and another division would give other shares.", "zero_of_the_shifts": "The blank only adds HfO₂ to HfO₂, which should shift nothing, yet its vacuum step lies 0.26 ± 0.05 V from that of the stack with no layer, for an unknown cause. So the zero of these shifts is unsure by about that much, and those from the blank were mostly more negative than the measured ones. This layer's mean shift is negative from the blank and positive from the stack with no layer, so the calculation doesn't show which way it moves a threshold.", "threshold_shift_of_all_cells_V": {"mean": -0.244, "standard_error": 0.078, "cells": 125, "mean_from_the_stack_with_no_layer": 0.011}, "r2SCAN": {"vacuum_step_hafnia_less_silica_eV": -0.397, "slab_gap_eV": 2.41, "highest_filled_state_shares": {"O": 0.95, "Si": 0.0, "Hf": 0.05, "W": 0.0, "Ti": 0.0}, "lowest_empty_state_shares": {"O": 0.32, "Si": 0.01, "Hf": 0.02, "W": 0.29, "Ti": 0.36}, "threshold_shift_V": -1.211, "largest_force_left_eV_per_angstrom": 0.096, "dopants": {"Ti": {"effective_coordination_number": 4.55, "oxygen_bond_angstrom": 1.885, "share_of_its_oxygens_on_Si": 0.08, "share_of_its_oxygens_on_Hf": 0.77}, "W": {"effective_coordination_number": 4.15, "oxygen_bond_angstrom": 1.794, "share_of_its_oxygens_on_Si": 0.25, "share_of_its_oxygens_on_Hf": 0.12}}, "Si_O_Si_bridges": 46, "oxygens_on_one_Si": 4, "O_O_bonds": 0}, "structure_from_the_learned_potentials": {"cell_angstrom": [10.5, 10.5, 29.0], "elements": "O O O Si O Si O Si O O O Si Si O Si O Si O O Si O O O Si Si O O O Si Si O Si O Si O Si O Si O Si O O Si O Si O O O O Si O O O O O O O O O O Si O Si O Si O O O O O Si O Hf Hf O Hf O O O O O O Hf O Hf Hf O Hf O Hf O O O O O Hf Hf Hf O O Hf O Hf O O O O Hf Hf O O O Hf O O O Hf O O Hf O O O Hf O O O O O O Hf O Hf O O O Hf O O Hf O O Hf O O O W O O Ti Ti O O O O O O O Ti W Ti O O Ti O Ti O O O O", "tags": "11101001101000111110100100000011100101010110010010110101001111001000111022211212212212111122111211121212112121212212112221222121211121221212122111111111111111111111111111", "positions_angstrom": [[2.58, 5.85, 9.764], [9.535, 4.174, 17.365], [4.341, 0.356, 9.548], [3.048, 6.274, 8.276], [5.962, 5.886, 9.566], [3.704, 4.766, 5.811], [3.866, 1.414, 7.321], [4.415, 0.368, 11.158], [1.761, 9.476, 10.066], [5.513, 8.206, 5.196], [6.796, 4.946, 11.88], [8.765, 9.824, 6.129], [5.03, 0.634, 8.138], [2.208, 0.648, 5.372], [1.517, 8.732, 11.521], [6.018, 0.074, 11.459], [5.64, 7.28, 8.808], [8.013, 8.725, 11.134], [8.508, 1.551, 9.639], [8.962, 6.721, 6.32], [4.469, 6.18, 11.645], [8.94, 5.704, 7.6], [10.147, 10.12, 5.284], [2.884, 5.952, 11.354], [7.987, 1.631, 8.115], [7.657, 6.452, 5.349], [0.04, 3.918, 8.757], [5.44, 9.821, 7.246], [5.764, 9.775, 5.64], [8.961, 4.293, 8.396], [3.744, 9.542, 11.817], [6.46, 9.018, 11.249], [0.789, 1.277, 8.895], [3.611, 1.467, 5.721], [2.461, 5.691, 5.208], [5.513, 5.181, 10.926], [8.666, 0.412, 7.318], [9.162, 1.719, 11.1], [1.766, 6.825, 7.455], [0.785, 10.162, 8.919], [6.324, 6.992, 7.393], [8.231, 4.387, 9.827], [3.341, 3.207, 11.096], [6.371, 1.542, 8.188], [6.106, 6.777, 5.788], [9.465, 0.279, 11.744], [8.414, 3.063, 7.466], [5.112, 5.533, 5.385], [2.036, 9.016, 15.179], [1.471, 6.856, 5.846], [5.97, 8.499, 9.8], [9.818, 9.624, 9.376], [4.819, 0.511, 5.044], [3.704, 1.734, 11.704], [8.879, 8.308, 6.725], [4.792, 3.775, 10.614], [3.632, 4.993, 7.431], [3.628, 3.132, 5.398], [2.203, 7.296, 11.924], [0.034, 2.581, 10.996], [9.428, 9.357, 10.923], [4.869, 1.016, 16.804], [1.202, 9.896, 5.791], [1.726, 8.403, 5.311], [8.146, 4.209, 11.414], [1.096, 9.805, 7.395], [4.09, 7.516, 8.474], [7.354, 10.024, 5.312], [8.143, 2.675, 11.928], [2.376, 3.034, 9.816], [0.821, 2.741, 9.572], [10.402, 6.494, 5.578], [4.183, 9.403, 23.522], [9.44, 9.398, 23.534], [5.33, 0.65, 23.956], [3.983, 10.177, 18.117], [10.09, 6.183, 19.205], [0.403, 2.398, 22.137], [1.839, 7.389, 20.357], [5.655, 5.902, 22.137], [5.326, 4.153, 23.951], [0.106, 6.184, 14.517], [4.179, 5.9, 23.521], [8.186, 2.398, 21.951], [5.122, 2.754, 17.909], [1.521, 0.65, 22.419], [7.016, 4.166, 20.328], [3.258, 5.799, 19.807], [8.334, 4.498, 15.054], [8.231, 5.75, 19.876], [0.406, 9.4, 22.139], [8.181, 5.902, 21.95], [1.644, 0.718, 20.251], [1.02, 2.589, 18.526], [3.512, 3.301, 16.758], [1.516, 7.649, 22.415], [3.151, 1.629, 15.556], [2.647, 2.457, 19.845], [1.33, 1.295, 14.714], [2.89, 0.655, 23.894], [0.711, 0.318, 18.472], [0.083, 7.644, 23.949], [2.507, 7.427, 16.49], [5.325, 7.65, 23.952], [9.519, 3.874, 19.989], [7.007, 0.736, 20.342], [8.144, 0.65, 23.912], [6.024, 7.68, 17.995], [4.18, 2.4, 23.524], [4.278, 1.378, 19.276], [2.928, 5.896, 21.932], [10.454, 8.278, 11.5], [1.517, 4.148, 22.417], [2.934, 9.411, 21.934], [9.549, 9.209, 14.573], [5.661, 9.403, 22.142], [8.117, 2.365, 19.851], [4.9, 6.627, 19.21], [2.886, 4.151, 23.89], [9.438, 2.396, 23.534], [0.401, 5.897, 22.134], [5.765, 9.438, 18.918], [8.14, 7.651, 23.907], [6.771, 4.151, 22.433], [0.082, 4.147, 23.951], [1.525, 9.706, 12.851], [2.933, 2.398, 21.933], [6.469, 7.587, 15.834], [2.886, 7.652, 23.884], [9.256, 0.859, 19.131], [7.964, 9.596, 19.621], [7.424, 5.85, 17.929], [9.435, 5.896, 23.533], [7.224, 2.809, 18.038], [8.14, 4.149, 23.907], [8.19, 9.408, 21.951], [9.42, 8.724, 16.483], [0.087, 0.647, 23.954], [7.393, 7.619, 20.103], [6.775, 0.651, 22.436], [4.252, 8.317, 17.1], [5.66, 2.4, 22.143], [6.77, 7.651, 22.434], [1.715, 4.295, 20.274], [10.457, 10.365, 16.583], [3.118, 5.833, 15.538], [9.11, 5.635, 13.916], [9.365, 4.966, 12.208], [2.144, 6.175, 18.149], [0.638, 10.151, 14.631], [7.74, 4.321, 16.953], [3.811, 3.127, 14.284], [4.081, 3.931, 19.287], [2.612, 4.439, 11.943], [2.073, 9.079, 18.308], [7.839, 8.843, 17.685], [7.981, 6.999, 13.839], [5.88, 4.132, 16.412], [0.803, 7.643, 18.916], [5.926, 7.227, 14.182], [4.246, 4.418, 15.382], [4.251, 7.891, 14.342], [2.397, 0.812, 17.319], [0.259, 4.269, 18.754], [10.045, 9.01, 19.095], [3.313, 9.374, 13.665], [5.546, 5.528, 14.189], [0.419, 7.521, 16.892], [4.058, 0.254, 14.321], [6.083, 8.165, 12.57]]}, "structure_after_r2SCAN": {"cell_angstrom": [10.5, 10.5, 29.0], "elements": "O O O Si O Si O Si O O O Si Si O Si O Si O O Si O O O Si Si O O O Si Si O Si O Si O Si O Si O Si O O Si O Si O O O O Si O O O O O O O O O O Si O Si O Si O O O O O Si O Hf Hf O Hf O O O O O O Hf O Hf Hf O Hf O Hf O O O O O Hf Hf Hf O O Hf O Hf O O O O Hf Hf O O O Hf O O O Hf O O Hf O O O Hf O O O O O O Hf O Hf O O O Hf O O Hf O O Hf O O O W O O Ti Ti O O O O O O O Ti W Ti O O Ti O Ti O O O O", "tags": "11101001101000111110100100000011100101010110010010110101001111001000111022211212212212111122111211121212112121212212112221222121211121221212122111111111111111111111111111", "positions_angstrom": [[2.576, 5.885, 9.767], [9.616, 4.444, 17.65], [4.351, 0.374, 9.557], [3.048, 6.274, 8.276], [6.008, 5.93, 9.577], [3.704, 4.766, 5.811], [3.866, 1.414, 7.321], [4.457, 0.425, 11.169], [1.798, 9.593, 10.138], [5.513, 8.206, 5.196], [6.811, 5.005, 11.907], [8.765, 9.824, 6.129], [5.03, 0.634, 8.138], [2.208, 0.648, 5.372], [1.587, 8.855, 11.622], [6.062, 0.109, 11.436], [5.645, 7.304, 8.812], [8.052, 8.736, 11.039], [8.506, 1.578, 9.637], [8.962, 6.721, 6.32], [4.487, 6.248, 11.63], [8.94, 5.704, 7.6], [10.147, 10.12, 5.284], [2.901, 6.025, 11.354], [7.987, 1.631, 8.115], [7.657, 6.452, 5.349], [0.04, 3.918, 8.757], [5.44, 9.821, 7.246], [5.764, 9.775, 5.64], [8.961, 4.293, 8.396], [3.76, 9.653, 11.904], [6.507, 9.047, 11.228], [0.832, 1.314, 8.839], [3.611, 1.467, 5.721], [2.461, 5.691, 5.208], [5.54, 5.244, 10.942], [8.666, 0.412, 7.318], [9.152, 1.762, 11.1], [1.766, 6.825, 7.455], [0.834, 10.201, 8.934], [6.324, 6.992, 7.393], [8.288, 4.435, 9.862], [3.372, 3.276, 11.083], [6.371, 1.542, 8.188], [6.106, 6.777, 5.788], [9.406, 0.326, 11.764], [8.414, 3.063, 7.466], [5.112, 5.533, 5.385], [2.168, 9.243, 15.331], [1.471, 6.856, 5.846], [5.949, 8.536, 9.796], [9.876, 9.665, 9.4], [4.819, 0.511, 5.044], [3.768, 1.812, 11.692], [8.879, 8.308, 6.725], [4.814, 3.848, 10.59], [3.632, 4.993, 7.431], [3.628, 3.132, 5.398], [2.243, 7.377, 11.93], [0.064, 2.557, 10.984], [9.466, 9.409, 10.946], [4.951, 1.327, 16.921], [1.202, 9.896, 5.791], [1.726, 8.403, 5.311], [8.18, 4.288, 11.463], [1.096, 9.805, 7.395], [4.09, 7.516, 8.474], [7.354, 10.024, 5.312], [8.171, 2.741, 11.937], [2.392, 3.071, 9.818], [0.843, 2.755, 9.563], [10.402, 6.494, 5.578], [4.416, 9.706, 23.763], [9.673, 9.701, 23.775], [5.563, 0.953, 24.197], [4.126, 10.484, 18.26], [10.26, 6.471, 19.441], [0.637, 2.701, 22.379], [2.03, 7.696, 20.58], [5.888, 6.204, 22.378], [5.559, 4.455, 24.192], [0.216, 6.389, 14.543], [4.412, 6.202, 23.763], [8.419, 2.701, 22.192], [5.206, 3.073, 18.055], [1.754, 0.953, 22.661], [7.212, 4.48, 20.564], [3.435, 6.107, 20.032], [8.451, 4.813, 15.266], [8.398, 6.072, 20.116], [0.64, 9.702, 22.38], [8.414, 6.204, 22.192], [1.822, 1.002, 20.45], [1.193, 2.881, 18.759], [3.576, 3.6, 16.917], [1.749, 7.951, 22.657], [3.219, 1.925, 15.695], [2.812, 2.756, 20.095], [1.396, 1.517, 14.859], [3.123, 0.957, 24.136], [0.848, 0.624, 18.676], [0.316, 7.947, 24.19], [2.636, 7.734, 16.728], [5.559, 7.953, 24.194], [9.703, 4.152, 20.269], [7.2, 1.031, 20.575], [8.377, 0.953, 24.154], [6.165, 8.001, 18.145], [4.414, 2.702, 23.765], [4.4, 1.684, 19.416], [3.162, 6.199, 22.174], [10.515, 8.401, 11.597], [1.75, 4.451, 22.658], [3.168, 9.713, 22.176], [9.65, 9.429, 14.75], [5.894, 9.706, 22.384], [8.26, 2.671, 20.069], [5.051, 6.953, 19.38], [3.119, 4.454, 24.132], [9.671, 2.698, 23.775], [0.634, 6.2, 22.375], [5.906, 9.752, 19.068], [8.374, 7.953, 24.149], [7.004, 4.453, 22.674], [0.316, 4.45, 24.193], [1.579, 9.804, 12.984], [3.166, 2.7, 22.174], [6.703, 7.815, 15.959], [3.12, 7.955, 24.126], [9.398, 1.186, 19.281], [8.15, 9.883, 19.856], [7.568, 6.158, 18.159], [9.668, 6.199, 23.774], [7.296, 3.138, 18.272], [8.373, 4.452, 24.148], [8.423, 9.71, 22.193], [9.525, 8.938, 16.657], [0.32, 0.95, 24.196], [7.568, 7.927, 20.374], [7.008, 0.954, 22.678], [4.42, 8.632, 17.23], [5.893, 2.703, 22.385], [7.004, 7.954, 22.675], [1.895, 4.599, 20.506], [10.587, 10.552, 16.783], [3.259, 6.175, 15.724], [9.206, 5.821, 14.001], [9.368, 5.032, 12.315], [2.325, 6.503, 18.378], [0.742, 10.354, 14.813], [7.845, 4.631, 17.182], [3.872, 3.438, 14.445], [4.224, 4.235, 19.463], [2.644, 4.501, 11.937], [2.224, 9.346, 18.471], [8.015, 9.102, 17.936], [8.11, 7.214, 13.862], [5.965, 4.462, 16.6], [0.968, 7.949, 19.161], [6.103, 7.473, 14.3], [4.332, 4.716, 15.563], [4.487, 8.258, 14.494], [2.49, 1.074, 17.447], [0.395, 4.544, 19.016], [10.222, 9.326, 19.392], [3.398, 9.621, 13.797], [5.62, 5.806, 14.306], [0.54, 7.786, 17.108], [4.077, 0.564, 14.386], [6.156, 8.205, 12.558]]}, "run_times": ["melt and quench of 2 cells with the learned potential PET-MAD, 64 runs (170 atoms): 3,708 to 6,446 s each on 4 vCPUs (AMD EPYC).", "r²SCAN relaxation, 128 runs (170 atoms): 111 to 1,023 s each on 16 vCPUs (AMD EPYC, Intel Xeon).", "HSE06 single point, 4 runs (170 atoms): 633 to 946 s each on 16 vCPUs (AMD EPYC, Intel Xeon)."]}